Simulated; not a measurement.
{"formula": "ZrFeGe2", "space_group": "P4/nmm", "property": "magnetic moments under pressure", "method": {"name": "r²SCAN, from cells of slightly less and more volume with the shape and atoms relaxed, at 0 K", "program": "dft", "known_error": "In our tests of r²SCAN on three strongly magnetic metals, the net moment's fall with pressure was within 12% of the measured one in two of them, but three times too small in YFe₂, and in 29 crystals whose d ln m/d ln V was 1 or more, another meta-GGA found no magnetic order in half, and typically differed by a factor of two in the rest."}, "notes": ["The remaining notes are on the crystal's structure and ground state.", "r²SCAN can give a metal moments that are too large, or that the real one lacks, and can choose the wrong order."], "values": {"log_moment_slope_with_log_volume": 0.57, "hydrostatic_bulk_modulus_GPa": 125}, "structure": {"origin_choice": 2, "cell": {"a": 3.73, "c": 9.579}, "sites": [["Zr", "2c", 0.25, 0.25, 0.2699], ["Fe", "2a", 0.75, 0.25, 0], ["Ge", "2b", 0.75, 0.25, 0.5], ["Ge", "2c", 0.25, 0.25, 0.8256]], "relaxed_in": "r²SCAN", "starting_structure": "a calculated one from the Alexandria database"}, "ground_state": {"method": "r²SCAN", "program": "dft", "energy_above_hull_meV_per_atom": 0, "magnetic_order": "antiferromagnetic"}, "notes_on_the_results": {"notes": ["With 2% less and more volume (steps of 0.02 in ln V), and the shape and atoms relaxed, in the same magnetic order, the pressure changes by +2.60 and −2.40 GPa, which is a bulk modulus of 125 GPa. Each 1% of volume changes a by 0.29% and c by 0.42%.", "The integral of the spin density's size, which is 0.81 μB per atom, changes by −1.18% when squeezed and by +1.11% when stretched, so d ln m/d ln V is 0.57."]}, "run_times": {"this_property": ["r²SCAN relaxation in a fixed cell, 5 runs (16 atoms, 507 k-points, spin-polarised): from 25 s to 64 s (both of those: 4 steps) on 16 vCPUs, summing to 3.5 min."]}}